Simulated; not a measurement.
{"formula": "TiAl3", "space_group": "I4/mmm", "property": "relaxed structure and ground state", "method": {"name": "PBE+D3", "program": "dft", "in_general": "The crystal is relaxed with density functional theory in a plane-wave PAW code, using PBE+D3, with spin. That is PBE, a GGA functional, with the D3(BJ) correction for dispersion forces. DFT starts from a learned potential's guess (PET-MAD or PET-OMat) where that lies near the starting structure, and from the starting structure too where the guess goes far. A few collinear magnetic orders are tried wherever a moment survives, and the relaxation keeps the starting symmetry unless such an order lowers it. All this is at 0 K, for perfectly ordered crystals, without zero-point energy, spin–orbit coupling or a Hubbard U."}, "values": {"volume_Å3_per_atom": 15.29, "density_g_per_cm3": 3.5, "formation_energy_eV_per_atom": -0.407, "band_gap_eV": 0.0, "magnetic_order": "none"}, "structure": {"cell": {"a": 3.795, "c": 8.496}, "sites": [["Ti", "2a", 0, 0, 0], ["Al", "2b", 0, 0, 0.5], ["Al", "4d", 0, 0.5, 0.25]], "relaxed_in": "PBE+D3", "starting_structure": "a calculated one from the Materials Project", "before_relaxation": {"space_group": "I4/mmm", "cell": {"a": 3.822, "c": 8.561}, "sites": [["Ti", "2a", 0, 0, 0], ["Al", "2b", 0, 0, 0.5], ["Al", "4d", 0, 0.5, 0.25]]}}, "notes_on_the_results": {"notes": ["Relaxed TiAl₃: space group I4/mmm, 4 atoms in the primitive cell, 15.29 Å³ per atom, 3.50 g/cm³", "Neighbours: Ti has 12 Al (4 at 2.68 and 8 at 2.85 Å) [cuboctahedron]. Al1 has 4 Ti at 2.68 Å and 8 Al at 2.85 Å [cuboctahedron]. Al2 has 8 Al (4 at 2.68 and 4 at 2.85 Å) and 4 Ti at 2.85 Å [cuboctahedron]. The shortest Ti–Ti distance is 3.79 Å.", "Formation energy: −0.407 eV per atom, from ω-Ti (space group P6/mmm; PBE+D3 puts this form 15 meV per atom lower than hcp Ti) and fcc Al (space group Fm-3m).", "Magnetism: no moments. No lower state came from starting with parallel or opposed spins.", "Band gap (PBE+D3): none, so it is a metal. The density of states at the Fermi level, averaged over about 0.1 eV, is 0.42 per eV per atom."]}, "run_times": {"this_calculation": ["PBE+D3 single point, 7 runs: from 3 s (4 atoms, 147 k-points, spin-polarised) to 6 s (8 atoms, 300 k-points, spin-polarised, light settings) on 4 vCPUs (AMD EPYC), summing to 30 s.", "PBE+D3 relaxation (4 atoms, 600 k-points, 5 steps): 4 s on 4 vCPUs (AMD EPYC).", "PBE+D3 relaxation (4 atoms, 3,888 k-points, 5 steps): 5 s on 16 vCPUs (AMD EPYC).", "PBE+D3 single point with band energies (4 atoms, 864 k-points, bands at 301 k-points): 4 s on 4 vCPUs (AMD EPYC).", "s-dftd3, D3 dispersion energies at several volumes (4 atoms): 1 s on 4 vCPUs (Intel Xeon).", "Together these used 3.9 vCPU-minutes."]}}